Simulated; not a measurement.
{"formula": "Gd3(SeO3)4F", "space_group": "P6_3mc", "property": "dielectric response", "method": {"name": "r²SCAN finite displacements for the vibrations and the Born charges, by forces and Berry phases, and HSE06 perturbation theory for the electronic permittivity, at 0 K, in its magnetic order", "program": "dft", "known_error": "In our tests of this method on magnetic insulators in which HSE06 gave a value, most of them with a U, the electronic permittivity was typically 5% from the measured one (12 crystals, whose mean errors reached 10%), and the static one typically 7% (15, many measured at room temperature, whose mean errors reached 21%)."}, "notes": ["Perturbation theory here doesn't take r²SCAN with spin, so the electronic permittivity is HSE06's, on the same structure.", "The indices and the reflectance, at normal incidence, hold well below the gap and above the vibrations, and the polarisability is by Clausius and Mossotti's relation. A single permittivity is a mean over directions, and the single index and the reflectance follow from the mean electronic permittivity. The principal indices are listed lowest first, and the birefringence is their spread.", "Tensors have x along a and y in the plane of a and b, and a Born tensor is that of the atom at its site's listed position, with a row for each direction of the field. An element's sites are numbered in the structure's order.", "The listed frequencies are harmonic, at Γ and transverse, with each degenerate set given once, and a negative one is imaginary. Stability away from Γ wasn't calculated.", "The static permittivity is for a cell that keeps its shape, so it leaves out any part from a piezoelectric strain.", "The remaining notes are on the crystal's structure and ground state.", "The gap in r²SCAN is typically 20 to 30% too narrow, by our tests.", "r²SCAN can choose the wrong magnetic order, or give one to a crystal that really has none."], "caution": "Some of these results are doubtful; see the notes after them.", "values": {"static_permittivity": 7.54, "electronic_permittivity": 2.94, "ionic_permittivity": 4.6, "refractive_index": 1.72, "principal_refractive_indices": [1.705, 1.721, 1.721], "birefringence": 0.017, "reflectance_below_the_gap": 0.069, "electronic_polarisability_Å3_per_formula_unit": 30.8, "static_permittivity_tensor": [[7.94, 0, 0], [0, 7.94, 0], [0, 0, 6.74]], "electronic_permittivity_tensor": [[2.96, 0, 0], [0, 2.96, 0], [0, 0, 2.91]], "born_charges_e": [{"site": "Gd", "mean": 4.0, "tensor": [[4.24, -0.51, 0.36], [-0.51, 3.65, -0.21], [0.41, -0.24, 4.11]]}, {"site": "Se1", "mean": 2.92, "tensor": [[3.38, 0, 0], [0, 3.38, 0], [0, 0, 1.98]]}, {"site": "Se2", "mean": 2.37, "tensor": [[1.88, 0.89, -0.06], [0.89, 2.91, 0.04], [-0.17, 0.1, 2.32]]}, {"site": "O1", "mean": -1.46, "tensor": [[-1.13, -0.26, 0], [-0.26, -1.43, 0], [-0.56, 0.32, -1.81]]}, {"site": "O2", "mean": -1.89, "tensor": [[-2.5, 1.0, 0.95], [1.0, -1.34, -0.55], [0.15, -0.09, -1.84]]}, {"site": "O3", "mean": -1.78, "tensor": [[-2.64, 1.09, -0.55], [0.3, -1.11, -0.02], [-0.6, 0.21, -1.6]]}, {"site": "F", "mean": -1.31, "tensor": [[-1.59, 0, 0], [0, -1.59, 0], [0, 0, -0.74]]}], "infrared_active_frequencies_cm-1": [85, 99, 124, 127, 133, 141, 162, 173, 185, 186, 195, 204, 210, 228, 231, 286, 322, 349, 350, 376, 440, 474, 481, 485, 687, 728, 739, 780, 820, 853, 875], "permittivity_that_each_adds": [0.1, 0.04, 0.19, 0.02, 0.1, 0.0, 0.63, 0.03, 0.98, 0.11, 0.36, 0.37, 0.12, 0.17, 0.03, 0.08, 0.09, 0.01, 0.13, 0.02, 0.21, 0.15, 0.0, 0.0, 0.34, 0.07, 0.1, 0.11, 0.01, 0.01, 0.01], "other_optical_frequencies_cm-1": [-12, 53, 56, 71, 88, 96, 99, 108, 110, 129, 131, 140, 148, 153, 154, 160, 161, 173, 183, 201, 204, 209, 215, 234, 244, 258, 264, 272, 328, 342, 369, 374, 412, 433, 435, 459, 472, 500, 691, 731, 734, 743, 767, 821, 825, 860, 862], "highest_polar_longitudinal_frequency_cm-1": 882}, "structure": {"cell": {"a": 10.463, "c": 6.916}, "sites": [["Gd", "6c", 0.4624, 0.5376, 0], ["Se", "2b", "1/3", "2/3", 0.4334], ["Se", "6c", 0.1556, 0.8444, 0.769], ["O", "6c", 0.1831, 0.8169, 0.004], ["O", "6c", 0.4177, 0.5823, 0.3224], ["O", "12d", 0.0821, 0.4156, 0.697], ["F", "2b", "1/3", "2/3", 0.9517]], "relaxed_in": "r²SCAN", "starting_structure": "a calculated one from the Materials Project"}, "ground_state": {"method": "r²SCAN", "program": "dft", "energy_above_hull_meV_per_atom": 0, "magnetic_order": "ferromagnetic", "kind_of_order_is_decided_in_this_method": false}, "notes_on_the_results": {"notes": ["Of the 4.60 that the ions add to the mean permittivity, 0.98 comes from the vibration at 185 cm⁻¹ (kinetic energy 55% O and 34% Gd), 0.63 from that at 162 cm⁻¹ (36% Se, 35% O and 26% Gd) and 0.37 from that at 204 cm⁻¹ (69% F and 24% Gd).", "The lowest optical vibration's kinetic energy is 39% Gd, 36% Se and 24% O, and the highest one's 91% O.", "The lowest frequency is too near zero to tell whether the crystal would distort, since for such a vibration a real one under 20 cm⁻¹ can't be told from an imaginary one.", "By site, the lowest vibration's kinetic energy is 39% Gd, 36% Se2 and 16% O3.", "For comparison, the crystal was relaxed again and calculated wholly in PBEsol. Its volume there is 1.1% smaller. Its gap on the k-mesh is then 3.03 eV. That gives a mean electronic permittivity of 3.37 and no firm static one, with the lowest vibration at 25i cm⁻¹. That relaxation, and any run in PBEsol with phonons or Berry phases, count in this record's times, but not in its values.", "The remaining notes are on the crystal's structure and ground state.", "The magnetic order is undecided, since the lowest states are too close to rank with confidence."]}, "run_times": {"this_property": ["r²SCAN finite-difference Γ-point phonons with their ground state (40 atoms, 36 k-points, spin-polarised): 22 min on 16 vCPUs (AMD EPYC).", "r²SCAN single point with Berry-phase polarisation, 27 runs (40 atoms, 36 k-points, spin-polarised): 36 to 70 s each on 16 vCPUs (AMD EPYC), summing to 26 min.", "HSE06 single point (40 atoms, 12 k-points, spin-polarised): 2.3 min on 16 vCPUs (AMD EPYC).", "HSE06 DFPT permittivity and Born charges with their ground state (40 atoms, 12 k-points, further k-points of its own for the field's response, spin-polarised): 14 min on 32 vCPUs (AMD EPYC).", "PBEsol single point (40 atoms, 36 k-points, spin-polarised): 66 s on 4 vCPUs (AMD EPYC).", "PBEsol single point (40 atoms, 96 k-points, spin-polarised): 39 s on 16 vCPUs (AMD EPYC).", "PBEsol relaxation (40 atoms, 36 k-points, spin-polarised, 6 steps): 45 s on 16 vCPUs (AMD EPYC).", "PBEsol single point with band energies, 2 runs (40 atoms, 96 k-points, spin-polarised): 37 s (bands at 3 k-points) and 68 s (bands at 25 k-points) on 16 vCPUs (AMD EPYC).", "PBEsol DFPT Γ-point phonons, permittivity and Born charges with their ground state (40 atoms, 36 k-points, further k-points of its own for the field's response, spin-polarised): 7.1 min on 16 vCPUs (AMD EPYC).", "Together these used 24 vCPU-hours."]}}